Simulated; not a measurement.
{"formula": "Sr8Rh5", "space_group": "Pm-3m", "property": "surface energy and work function", "of": {"face": "(1 1 0)", "terminations": ["Sr3Rh2 (out of Sr4Rh2), with Sr4Rh3 at 2.56 Å beneath it as cut", "Sr (out of Sr4Rh2), with Sr4Rh3 at 2.55 Å beneath it as cut"]}, "method": {"name": "r²SCAN on a slab", "program": "dft", "known_error": "In our r²SCAN tests, work functions were 0.2 eV too low on average and up to 0.7 (37 faces of 16 crystals), and five elements' mean surface energies within 21% of measurement; compounds' are untested."}, "notes": ["The surface stress is rough: in our test on one face of a metal, it went from 0.8 to 1.9 N/m with the mesh and the thickness.", "The cut shares one plane's atoms unevenly between the two sides, and a face that ends in a whole plane can have very different values.", "The cut breaks 14.8 Sr–Rh (3.12 to 3.16 Å), 13.4 Sr–Sr (3.60 to 3.65 Å) and 2.7 Rh–Rh (3.63 Å) bonds per nm², for the two new faces together.", "The slab's two sides differ, so its energy and stress are their means, and any pair of numbers is in the order of the terminations.", "The slab is bare and stoichiometric. A learned potential (PET-OMat) chose its cut and starting positions, from which r²SCAN relaxed it, with its middle held. A reconstruction may have been missed, and no other thickness was tried."], "caution": "Some of these results are doubtful; see the notes after them.", "structure": {"cell": {"a": 7.251}, "sites": [["Sr", "8g", 0.2517, 0.2517, 0.2517], ["Rh", "1a", 0, 0, 0], ["Rh", "1b", 0.5, 0.5, 0.5], ["Rh", "3c", 0, 0.5, 0.5]], "relaxed_in": "r²SCAN", "starting_structure": "a calculated one from the Materials Project", "slab": {"atoms": 26, "thickness_A": 10.3, "surface_cell": {"a": 7.25, "b": 10.26, "gamma": 90.0}}}, "values": {"mean_surface_energy_J_per_m2": 0.61, "work_function_eV": [2.53, 2.39], "mean_tensile_surface_stress_averaged_over_directions_N_per_m": 0.5, "outer_atoms_move_out_from_slab_middle_A": [{"Sr": {"least": -0.28, "greatest": 0.63}, "Rh": -0.65}, {"Sr": -0.08}]}, "ground_state": {"method": "r²SCAN", "program": "dft", "energy_above_hull_meV_per_atom": 113, "magnetic_order": "none"}, "notes_on_the_results": {"notes": ["Relaxing forms new Rh–Rh bonds of 2.57 Å in place of severed ones.", "It moves Rh atoms by up to 1.4 Å, so the values are of a face that has rearranged, and may no longer end as it was cut.", "Another cut of this face gives 0.68 J/m², as the mean of its two sides."]}, "run_times": {"this_property": ["The learned potential PET-OMat, first guess at the structure, which DFT may not use (13 atoms): 9 s on 4 vCPUs (Intel Xeon).", "The learned potential PET-OMat, screening and relaxations of candidate slabs, 3 runs (at most 112 atoms): from 82 s (1 face) to 9.2 min (8 faces) on 16 vCPUs, summing to 13 min.", "r²SCAN relaxation in a fixed cell, 8 runs (cell with vacuum): from 32 s (26 atoms, 25 k-points, 4 steps) to 3.1 min (78 atoms, 12 k-points, 6 steps) on 16 vCPUs, summing to 10 min.", "r²SCAN single point, 10 runs: from 21 s (26 atoms, 64 k-points, cell with vacuum) to 2.5 min (78 atoms, 24 k-points, cell with vacuum) on 16 vCPUs (AMD EPYC), summing to 12 min.", "r²SCAN single point, 3 runs (13 atoms): from 67 s (576 k-points) to 2.5 min (624 k-points) on 4 vCPUs (AMD EPYC), summing to 5.7 min.", "Together these used 9.7 vCPU-hours.", "These runs were for 8 cuts of its faces together."]}}